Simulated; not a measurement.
{"formula": "Tl2PbV3F12", "space_group": "C2/m", "property": "orbital make-up of the electronic states", "method": {"name": "r²SCAN+U (U = 1 eV on V), with Löwdin's projections of the states", "program": "our DFT code", "known_error": "In our tests on eleven compounds of Cr to Ni, VASP's U, which acts on other orbitals than our DFT code's, gave the d states 1 to 9 points more of the valence edge, in one made the lowest empty state another band's, and moved the d states' centre up by up to 0.4 eV and the anion's p down by up to 0.6 in the five where those were compared, while another choice of orbitals often changes a share by 10 to 60% of itself."}, "notes": ["Our DFT code projects the states on free atoms' orbitals, made orthogonal by Löwdin's method, and our own script averages over energy, so counts and shares are approximate.", "A shell's centre is the mean energy of the middle 80% of its filled states, over all its element's atoms, and its marks are the means around their 10% and 90% points. Its count includes its share of the bonds, so a formally empty shell has one too.", "What a shell has below the lowest energy that is counted, as in the 2s bands of N, O and F, is left out, so its count can be short.", "Energies are from the Fermi level, and states are counted down to −12 eV, or −17 for Tl 6s and Pb 6s. A shell may have gaps between its marks, so its centre is a mean and needn't be a level. Weight in a distant band can pull a mark far out, and the centre too.", "The U lowers the filled states of the shell that it acts on and raises the empty ones, so these figures depend on its size.", "Densities of states are of both spins, and are converged to about 5%, except beside narrow peaks and in dips. Those at the Fermi level are averaged over about 0.1 eV, so beside a steep edge they take in its tail.", "The rest of the states lies in shells that aren't named, such as most elements' outer s, or in no orbital, as between the atoms. Most metals' empty p shells aren't projected on, so their neighbours' counts and shares take in part of that weight.", "These states are calculated without spin–orbit coupling, which would split Pb 6p and Tl 6p.", "The remaining notes are on the crystal's structure and ground state.", "r²SCAN+U can choose the wrong magnetic order, or give one to a crystal that really has none.", "With a U, an order of the d orbitals can distort a crystal far more than it really does."], "caution": "The crystal's structure or ground state is in some doubt; see the notes after the results.", "values": {"filled_shells": {"Tl 6s": {"electrons_per_atom": 1.9, "centre_eV": -5.07, "lower_mark_eV": -7.8, "upper_mark_eV": -3.9}, "Tl 6p": {"electrons_per_atom": 0.4, "centre_eV": -6.1, "lower_mark_eV": -7.8, "upper_mark_eV": -3.9}, "Pb 6s": {"electrons_per_atom": 1.9, "centre_eV": -8.15, "lower_mark_eV": -9.9, "upper_mark_eV": -4.2}, "Pb 6p": {"electrons_per_atom": 0.6, "centre_eV": -6.89, "lower_mark_eV": -7.9, "upper_mark_eV": -4.7}, "V 3d": {"electrons_per_atom": 3.1, "centre_eV": -2.93, "lower_mark_eV": -7.8, "upper_mark_eV": -0.6}, "F 2p": {"electrons_per_atom": 5.6, "centre_eV": -6.41, "lower_mark_eV": -7.9, "upper_mark_eV": -5.1}}, "states_at_the_fermi_level_per_eV_per_atom": 0.19, "mean_states_per_eV_per_atom_in_ranges_from_the_fermi_level": {"−1.5 to 0 eV": 0.19, "−0.3 to 0 eV": 0.16, "0 to 0.3 eV": 0.34, "0 to 1.5 eV": 0.11}, "shares_at_the_fermi_level_percent": {"V 3d": 88, "F 2p": 10, "Tl 6p": 1, "the rest": 1}, "states_at_the_fermi_level_per_eV_per_atom_of_its_element": {"Tl 6s": 0.0, "Tl 6p": 0.012, "Pb 6s": 0.0, "Pb 6p": 0.014, "V 3d": 1.01, "F 2p": 0.029}}, "structure": {"cell": {"a": 12.85, "b": 7.484, "c": 7.036, "beta": 122.89}, "sites": [["Tl", "4i", 0.3562, 0, 0.1294], ["Pb", "2a", 0, 0, 0], ["V", "2c", 0, 0, 0.5], ["V", "4f", 0.25, 0.25, 0.5], ["F", "4i", 0.1328, 0, 0.8052], ["F", "4i", 0.3065, 0, 0.5591], ["F", "8j", 0.0754, 0.1808, 0.4097], ["F", "8j", 0.1828, 0.213, 0.1727]], "relaxed_in": "r²SCAN+U (U = 1 eV on V)", "starting_structure": "a calculated one from the Alexandria database"}, "ground_state": {"method": "r²SCAN+U", "program": "our DFT code", "energy_above_hull_meV_per_atom": 7, "magnetic_order": "ferrimagnetic", "kind_of_order_is_decided_in_this_method": false}, "notes_on_the_results": {"notes": ["Within 1.5 eV of the Fermi level the density of states, per eV and atom and averaged over about 0.1 eV, is highest (0.69) at −1.00 eV. It stays above half of that from −1.13 to −0.83 eV. Unaveraged, it is under 0.002, as in a gap or a very light band, from about +0.37 to +1.28 eV.", "The remaining notes are on the crystal's structure and ground state.", "The crystal's relaxation moved far from the starting structure.", "The crystal's relaxation began in space group R-3m with 18 atoms in the primitive cell, and didn't keep that symmetry.", "The magnetic order is undecided, since the lowest states are too close to rank with confidence.", "Against the structure on which the magnetic orders were first compared, the lowest one's relaxation strains the crystal by up to 5.3% and shifts atoms by up to 0.64 Å.", "The electrons with a U may settle in several states, and this is the lowest that a search found in this cell.", "The ground state's Fermi level lies about 0.3 eV above a gap of about 0.5 eV, with 1 electron between them for every 18 atoms, and about 0.4 eV below a gap of about 1.0 eV, with 2 holes between them for every 18 atoms.", "The crystal comes out as a metal with its U, which suits insulators: a U favours moments, and an order of charges or orbitals that would open a gap can be missed."]}, "run_times": {"this_property": ["Our DFT code, r²SCAN+U single point with density of states (18 atoms, 6×6×6 k-mesh, 11×11×11 k-mesh for the density of states, spin-polarised): 3.5 min on 16 vCPUs (Intel Xeon)."]}}